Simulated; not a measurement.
{"formula": "SiO2", "space_group": "P6_222", "property": "Seebeck coefficient against doping and temperature", "of": {"carriers": "electrons"}, "method": {"name": "Boltzmann equation at a constant relaxation time, on HSE06's bands with spin–orbit coupling, as our own script fitted them to its levels and r²SCAN's", "program": "The DFT code and BoltzTraP2 26.3.1"}, "notes": ["BoltzTraP2 interpolated the bands from 103 k-points that symmetry leaves distinct, and misses further points near the edges by about 2 meV.", "Each mass is that of one parabolic band with as many electrons and the same conductivity or Seebeck coefficient.", "The values without an axis are for grains of all orientations side by side.", "While one sign of carrier conducts, the coefficient depends on how the relaxation time changes with energy, and not on its length. The second set of values has scattering in proportion to the density of states, which in doped crystals missed measurements by more, nearly always falling short, and sometimes had the wrong sign.", "The highest power factor is sought among the dopings of 10¹⁷ to 10²¹ per cm³ that give the coefficient the carriers' own sign, and leave the Fermi level within 0.5 eV of the gap.", "Doping only moves the Fermi level in the static crystal's bands, which is crude at 10²¹ per cm³. Phonon drag and polarons are left out, and whether the crystal can be so doped or so heated isn't calculated.", "The remaining notes are on the crystal's structure and ground state.", "A real form can lie above another if it is made at high pressure or temperature. DFT can also misrank two forms, as r²SCAN puts rutile above anatase, and hcp Co above bcc.", "The gap in r²SCAN is typically 20 to 30% too narrow, by our tests."], "caution": "Some of these results are doubtful; see the notes after them.", "structure": {"cell": {"a": 5.06, "c": 5.54}, "sites": [["Si", "3c", 0.5, 0, 0], ["O", "6j", 0.2083, 0.4166, 0.5]], "relaxed_in": "r²SCAN", "starting_structure": "a measured one from the Crystallography Open Database"}, "values": {"net_doping_per_cm3": [1e+18, 1e+19, 1e+20, 1e+21], "seebeck_coefficient_microvolt_per_K": {"300 K": [-410, -219, -72, null], "600 K": [-500, -305, -129, null], "900 K": [-553, -356, -171, null]}, "seebeck_coefficient_with_scattering_by_density_of_states_microvolt_per_K": {"300 K": [-360, -176, -49, null], "600 K": [-453, -259, -94, null], "900 K": [-506, -310, -130, null]}, "seebeck_coefficient_by_axis_microvolt_per_K": {"a": {"300 K": [-411, -219, -71, null], "600 K": [-500, -304, -128, null], "900 K": [-553, -356, -171, null]}, "c": {"300 K": [-410, -219, -72, null], "600 K": [-501, -305, -129, null], "900 K": [-554, -357, -171, null]}}, "conductivity_over_relaxation_time_1e18_per_ohm_m_s": {"300 K": [0.053, 0.53, 5.2, null], "600 K": [0.052, 0.52, 5.1, null], "900 K": [0.051, 0.51, 5.1, null]}, "conductivity_over_relaxation_time_by_axis_1e18_per_ohm_m_s": {"a": {"300 K": [0.052, 0.52, 5.1, null], "600 K": [0.052, 0.52, 5.1, null], "900 K": [0.051, 0.51, 5.0, null]}, "c": {"300 K": [0.054, 0.54, 5.3, null], "600 K": [0.053, 0.53, 5.2, null], "900 K": [0.053, 0.52, 5.2, null]}}, "fermi_level_above_the_conduction_band_bottom_eV": {"300 K": [-0.06, 0.01, 0.14, null], "600 K": [-0.17, -0.04, 0.13, null], "900 K": [-0.3, -0.12, 0.1, null]}, "conductivity_mass_in_electron_masses": {"300 K": [0.53, 0.53, 0.54, null], "600 K": [0.54, 0.54, 0.55, null], "900 K": [0.55, 0.55, 0.56, null]}, "seebeck_mass_in_electron_masses": {"300 K": [0.52, 0.53, 0.53, null], "600 K": [0.53, 0.53, 0.53, null], "900 K": [0.53, 0.53, 0.53, null]}, "highest_power_factor_over_relaxation_time_1e10_W_per_m_K2_s": {"300 K": 3.0, "600 K": 8.5, "900 K": 15}, "doping_at_that_power_factor_per_cm3": {"300 K": 3e+19, "600 K": 1e+20, "900 K": 2e+20}, "seebeck_coefficient_at_that_power_factor_microvolt_per_K": {"300 K": -130, "600 K": -131, "900 K": -134}, "gap_of_these_bands_eV": 7.49}, "ground_state": {"method": "r²SCAN", "program": "dft", "energy_above_hull_meV_per_atom": 10, "magnetic_order": "none"}, "notes_on_the_results": {"notes": ["The bands are r²SCAN's, corrected by a fit to HSE06's own levels at 60 k-points. Near the edges the fit misses a point that is left out of it by about 1 meV, on average.", "The bands have a gap of 7.49 eV, against a gap of 6.29 eV in r²SCAN with spin–orbit coupling.", "Within 0.3 eV of their bottom, the conduction bands have minima at Γ (one valley).", "A null Seebeck coefficient at one doping is where the Fermi level would lie over 0.5 eV beyond the gap, which wasn't calculated.", "The remaining notes are on the crystal's structure and ground state.", "The crystal lies 10 meV per atom above another structure of this formula, a measured one (COD 9005017) in space group P3_221."], "on_the_method": {"known_error": "In our only tests with gaps over 1 eV in r²SCAN, on three oxides and TiCoSb, whose gaps reach 2.2 eV, it fell short of all 14 measured coefficients, typically by a third."}}, "run_times": {"this_property": ["r²SCAN+SOC single point with band energies, 2 runs (9 atoms, 100 k-points): 7 s (bands at 40 k-points) and 14 s (bands at 95 k-points) on 16 vCPUs (AMD EPYC).", "r²SCAN+SOC single point with band energies, 2 runs (9 atoms, 100 k-points, bands at 12 k-points): 13 to 15 s each on 4 vCPUs (AMD EPYC).", "Gaussian-process model of a hybrid's correction to the bands, 3 runs: 1 to 2 s each on 4 vCPUs (AMD EPYC), summing to 5 s.", "HSE06+SOC single point with band energies, 2 runs (9 atoms, 4×4×4 k-mesh, light settings): 57 s (bands at 20 k-points) and 79 s (bands at 28 k-points) on 16 vCPUs (AMD EPYC).", "BoltzTraP2, band interpolation and Boltzmann transport (9 atoms, 12 bands, 103 irreducible k-points): 7 s on 4 vCPUs (AMD EPYC).", "BoltzTraP2, band interpolation and search for valleys (9 atoms, 12 bands, 103 irreducible k-points): 3 s on 4 vCPUs (AMD EPYC).", "Together these used 45 vCPU-minutes."]}}